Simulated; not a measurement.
{"material": "amorphous Ge₄₆Ga₁₂As₁₁Se₃₁", "nominal_atomic_percent": {"As": 11.0, "Ga": 12.0, "Ge": 46.0, "Se": 31.0}, "how_its_cells_were_made": "A learned potential (a NEP) cooled 6 melts of about 100 atoms (starting temperature 1200 K) at 0.7 K/ps, under 0.3 GPa, and another, PET-MAD, annealed them. VASP, in r²SCAN+rVV10 without spin, then relaxed each glass's atoms and volume at 0 K. The melts were cooled under a load, which was chosen to bring six trial glasses near their measured densities. So fast a quench leaves more disorder than a real glass has, and the composition may really crystallise or unmix.", "cell": "Number 3 of 6. One cell's values scatter about the glass's.", "atoms_in_the_cell": {"As": 11, "Ga": 11, "Ge": 45, "Se": 30}, "structure": {"method": "A learned potential's quench, last relaxed in r²SCAN+rVV10 by our DFT code.", "cubic_cell_side_angstrom": 13.366, "positions_angstrom": {"As": [[11.85, 2.88, 6.04], [9.38, 3.83, 12.38], [9.12, 11.3, 0.69], [11.84, 13.1, 7.48], [1.36, 10.91, 9.93], [12.43, 2.27, 10.86], [7.19, 6.49, 12.15], [4.91, 5.91, 12.95], [8.81, 12.26, 9.88], [9.22, 1.27, 9.24], [10.54, 5.36, 9.36]], "Ga": [[3.32, 8.5, 4.72], [3.41, 8.79, 2.29], [10.09, 9.46, 6.37], [3.1, 4.32, 9.23], [8.2, 12.82, 2.43], [6.86, 10.53, 4.69], [10.36, 7.82, 9.4], [12.74, 6.0, 12.61], [12.63, 3.24, 1.67], [6.89, 2.75, 3.89], [0.36, 12.5, 5.97]], "Ge": [[10.23, 4.73, 6.89], [12.0, 8.59, 1.8], [0.61, 2.67, 7.28], [1.57, 8.49, 6.42], [12.24, 11.92, 11.6], [13.1, 6.21, 2.91], [2.66, 1.83, 5.95], [7.54, 2.66, 0.11], [7.46, 5.2, 7.08], [2.68, 7.26, 10.51], [7.36, 8.22, 1.6], [9.89, 12.69, 12.14], [11.75, 9.77, 12.77], [6.61, 8.89, 11.43], [7.02, 10.03, 9.14], [0.85, 4.83, 8.42], [0.34, 0.66, 12.41], [10.12, 1.72, 11.45], [5.4, 5.59, 3.54], [7.1, 2.42, 9.64], [8.31, 6.06, 1.0], [3.19, 12.05, 0.26], [2.49, 9.05, 8.68], [3.34, 11.19, 11.29], [13.3, 1.06, 8.93], [4.91, 9.11, 8.0], [9.62, 12.97, 4.46], [3.93, 2.19, 12.32], [1.1, 9.01, 1.24], [4.88, 10.73, 1.47], [0.32, 6.3, 6.48], [6.98, 10.21, 0.18], [10.76, 6.56, 0.67], [5.34, 3.65, 0.39], [10.01, 1.17, 6.44], [6.29, 2.96, 7.41], [12.68, 4.76, 10.4], [11.39, 9.65, 4.13], [5.51, 6.81, 7.3], [13.18, 2.73, 4.02], [11.17, 11.6, 9.34], [5.12, 7.17, 1.68], [2.1, 13.31, 9.46], [5.55, 0.96, 10.89], [8.11, 4.74, 10.35]], "Se": [[4.81, 5.98, 9.54], [0.4, 8.26, 12.22], [7.59, 5.05, 4.46], [8.51, 8.18, 7.81], [9.87, 8.62, 11.62], [0.96, 0.61, 4.08], [2.29, 3.62, 11.4], [11.46, 11.88, 3.34], [4.09, 8.91, 11.91], [8.58, 11.5, 6.18], [11.01, 4.88, 2.55], [5.89, 12.24, 3.16], [1.0, 11.42, 1.03], [4.71, 3.33, 2.78], [1.18, 4.86, 4.53], [5.18, 12.06, 9.98], [0.87, 4.96, 0.95], [4.75, 10.24, 5.85], [6.52, 1.29, 5.7], [4.06, 2.39, 8.22], [8.02, 8.64, 3.88], [8.5, 1.98, 2.24], [4.01, 6.15, 5.45], [12.0, 1.15, 0.83], [6.92, 0.43, 12.82], [11.41, 6.68, 5.89], [3.0, 0.98, 0.81], [2.53, 12.86, 7.04], [0.36, 10.15, 5.05], [11.8, 9.48, 8.25]]}}, "density": {"method": "The volume that VASP's r²SCAN+rVV10 gave after the learned potential's quench.", "known_error": "It was about 4% under the measured density in 32 chalcogenide glasses and films.", "g_per_cm3": 5.03}, "thermal_conductivity": {"method": "Calculated by the harmonic theory of Allen and Feldman, in r²SCAN+rVV10 without spin, by our plane-wave PAW DFT code. That relaxed the cell's atoms again at its volume, to 0.003 eV/Å, and found its force constants by perturbation theory, at 420 eV and Γ. They were interpolated to 4×4×4 wavevectors, with the long-ranged forces of the Born charges. A mode's diffusivity sums its couplings to the others by the heat flux, and we gave that sum's delta function a Gaussian's standard deviation of 0.52 meV, which is four spacings of the lower half of the modes. The modes have Bose–Einstein statistics, and the structure is frozen at every temperature. Anharmonicity, the long free paths of sound waves, any electrons' heat and a film's interfaces are left out.", "known_error": "It usually reads low, and it failed its check on changes. For about 35 chalcogenide glasses and films at room temperature, it gave a median of about 0.75 of the measured value, and 0.6 to 1.15 for eight in ten. Most bulk selenides read about 0.7, as did Ge₂Sb₂Te₅, the best-measured film, while one laboratory's films and two Te-rich glasses mostly read high. It followed the changes among bulk Ge–Ga–Se glasses, but among like tellurides it did worse than assuming none. Other temperatures are unchecked, and many such glasses soften or crystallise below 600 K.", "at_300_k_w_per_m_k": 0.251, "along_x_y_and_z_at_300_k_w_per_m_k": [0.222, 0.265, 0.265], "by_temperature_w_per_m_k": {"100 K": 0.214, "150 K": 0.235, "200 K": 0.244, "250 K": 0.248, "300 K": 0.251, "400 K": 0.253, "500 K": 0.254, "600 K": 0.255}}, "dielectric_response": {"method": "Perturbation theory in r²SCAN+rVV10 by our DFT code, on one shifted k-point, with the ions' part from the harmonic modes at Γ. One soft mode can dominate that part in a cell.", "known_error": "These weren't checked against measurements, and defect levels in a quenched cell's gap can inflate them. In 99 chalcogenide cells the electronic constant was a median 6% above that of a method in VASP, and the static one 9%. In this cell, the program warned that the k-points may be too few for this response.", "electronic_dielectric_constant": 19.8, "static_dielectric_constant": 28.9, "mean_born_charges_e": {"As": -1.07, "Ga": 2.36, "Ge": 1.26, "Se": -2.36}}, "run_times": ["r²SCAN+rVV10 relaxation, perturbation theory with a field and Allen–Feldman sums in our DFT code (97 atoms): 2,612 s on 16 vCPUs (AMD EPYC)."]}